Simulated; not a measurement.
{"material": "β-Al₁.₅Ga₀.₅O₃/β-Al₀.₂₅Ga₁.₇₅O₃ on β-Al₁.₂₅Ga₀.₇₅O₃(001)", "family": "junctions of β-Ga₂O₃'s alloys", "design": {"substrate": "beta-Al1.25Ga0.75O3", "face": "001", "first": "beta-Al1.5Ga0.5O3", "second": "beta-Al0.25Ga1.75O3"}, "junction": "β-Al₁.₅Ga₀.₅O₃/β-Al₀.₂₅Ga₁.₇₅O₃ on β-Al₁.₂₅Ga₀.₇₅O₃(001)", "structure": "β-gallia", "substrate": "β-Al₁.₂₅Ga₀.₇₅O₃", "face": "(001)", "method": {"program": "dft", "version": "0.2.0 for most permittivities and relaxations of superlattices", "settings": "PAW at 520 eV. Each layer is relaxed in r²SCAN as a strained bulk crystal. Its band edges are those of a dielectric-dependent hybrid, which is PBE0 with its share of exact exchange set once to the inverse of the layer's electronic permittivity in r²SCAN. r²SCAN adds the shifts from a finer k-mesh and from spin–orbit coupling. The potentials at the atoms of an r²SCAN superlattice line up the two layers, whose middles are held while the interfaces relax, and the barriers are the mean of its two interfaces'."}, "check_against_measurements": {"summary": "The barrier for electrons was compared with 10 measured junctions of β-(Al,Ga)₂O₃ on β-Ga₂O₃ (Bhuiyan et al., 2020, 2021 and 2023; Wakabayashi et al., 2018), each a valence offset from photoemission plus measured gaps, with up to 52% Al, which was rounded to eighths. Its mean error was 0.07 eV in a value and 0.12 eV in a change between two junctions, but nine of the ten come from one laboratory and are uncertain by 0.15 to 0.2 eV, and four are on (100), which isn't offered here since its calculated value depends by up to 0.2 eV on where the alloy's cell is cut. The barrier for holes, on which the type of alignment rests, failed its check, and the face's effect, alloys with In or more Al, other substrates and the gaps are unchecked.", "properties": {"barrier for electrons": {"bar": "met", "least_change_taken_as_resolved": "0.2 eV"}}, "failed": {"barrier for holes": "an error in a change of 0.133 eV, against a bar of 0.06 and 0.125 for predicting no change"}}, "warnings": "An alloy is one small ordered cell, the interfaces are undoped, and the atoms don't vibrate. Whether a layer could be grown, or would relax its strain, separate or take another structure, is untested.", "definitions": "The barrier for electrons is the second layer's conduction edge less the first's, and that for holes is the first's valence edge less the second's. Of the four methods, the last is the result, and the only one that the check against measurements speaks of. The substrate only sets the lattice in the plane. Strain is positive under tension, against a lattice that in an alloy is interpolated linearly between calculated ones.", "barriers_from_the_first_layer_into_the_second_eV": {"r²SCAN": {"electrons": -1.117, "holes": 0.101}, "HSE06": {"electrons": -1.06, "holes": 0.052}, "dielectric-dependent hybrid": {"electrons": -1.226, "holes": -0.253}, "that hybrid with spin–orbit coupling": {"electrons": -1.226, "holes": -0.253}}, "calculated_alignment": "straddling (type I)", "layers": [{"material": "β-Al₁.₅Ga₀.₅O₃", "is_an_ordered_model_of_an_alloy": true, "strains_along_the_cell_vectors_in_the_plane_percent": [0.47, 0.54], "principal_strains_in_the_plane_percent": [0.47, 0.54], "strain_along_the_growth_percent": -0.38, "mean_bonds_A": {"Al–O": 1.933, "Al–O in tetrahedra": 1.774, "Ga–O in tetrahedra": 1.84}, "electronic_permittivity_r2scan": 3.16, "share_of_exact_exchange": 0.316, "orbitals_of_the_edges_r2scan": {"valence": {"O 2p": 0.98, "Al 3p": 0.01}, "conduction": {"O 2s": 0.3, "O 2p": 0.084, "Al 3s": 0.26, "Al 3p": 0.016, "Ga 4s": 0.337}}, "gap_eV": {"r²SCAN": 4.396, "HSE06": 5.528, "dielectric-dependent hybrid": 6.972, "that hybrid with spin–orbit coupling": 6.972}, "structure_before_relaxing_A": {"symbols": ["O", "O", "O", "O", "O", "O", "O", "O", "O", "O", "O", "O", "Al", "Al", "Al", "Al", "Al", "Ga", "Al", "Ga"], "cell": [[11.975, 0.0, 0.0], [0.0, 2.958, 0.0], [-1.365767, 0.0, 5.482274]], "positions": [[1.825641, 0.0, 0.60305], [7.813141, 1.479, 0.60305], [5.588598, 0.0, 1.408944], [11.576098, 1.479, 1.408944], [9.306485, 0.0, 2.395754], [3.318985, 1.479, 2.395754], [1.302748, 0.0, 3.08652], [7.290248, 1.479, 3.08652], [5.020635, 0.0, 4.07333], [-0.966865, 1.479, 4.07333], [8.783593, 0.0, 4.879224], [2.796093, 1.479, 4.879224], [7.474649, 0.0, 1.721434], [1.487149, 1.479, 1.721434], [3.134584, 0.0, 3.76084], [9.122084, 1.479, 3.76084], [10.617268, 0.0, 1.123866], [4.629768, 1.479, 1.123866], [-0.008034, 0.0, 4.358408], [5.979466, 1.479, 4.358408]]}, "structure_after_relaxing_A": {"symbols": ["O", "O", "O", "O", "O", "O", "O", "O", "O", "O", "O", "O", "Al", "Al", "Al", "Al", "Al", "Ga", "Al", "Ga"], "cell": [[11.975, 0.0, 0.0], [0.0, 2.958, 0.0], [-1.39104, 0.0, 5.478032]], "positions": [[1.724972, -0.0, 0.597236], [7.817035, 1.479, 0.634354], [5.662802, 0.0, 1.433754], [11.545634, 1.479, 1.407199], [9.329773, 0.0, 2.378581], [3.237792, 1.479, 2.383704], [1.254187, -0.0, 3.099451], [7.346168, 1.479, 3.094328], [4.921158, -0.0, 4.044278], [-0.961674, 1.479, 4.070833], [8.858988, 0.0, 4.880796], [2.766925, 1.479, 4.843678], [7.502792, 0.0, 1.751148], [1.415652, 1.479, 1.721337], [3.081168, -0.0, 3.726884], [9.168308, 1.479, 3.756695], [10.624508, 0.0, 1.122843], [4.623632, 1.479, 1.129481], [-0.040548, -0.0, 4.355189], [5.960328, 1.479, 4.348551]]}}, {"material": "β-Al₀.₂₅Ga₁.₇₅O₃", "is_an_ordered_model_of_an_alloy": true, "strains_along_the_cell_vectors_in_the_plane_percent": [-1.83, -2.15], "principal_strains_in_the_plane_percent": [-2.15, -1.83], "strain_along_the_growth_percent": 1.29, "mean_bonds_A": {"Al–O": 1.924, "Ga–O": 1.977, "Ga–O in tetrahedra": 1.835}, "electronic_permittivity_r2scan": 3.65, "share_of_exact_exchange": 0.274, "orbitals_of_the_edges_r2scan": {"valence": {"O 2p": 0.985, "Ga 3d": 0.007}, "conduction": {"O 2s": 0.319, "O 2p": 0.028, "Al 3s": 0.037, "Ga 4s": 0.596, "Ga 4p": 0.02}}, "gap_eV": {"r²SCAN": 3.379, "HSE06": 4.52, "dielectric-dependent hybrid": 5.493, "that hybrid with spin–orbit coupling": 5.494}, "structure_before_relaxing_A": {"symbols": ["O", "O", "O", "O", "O", "O", "O", "O", "O", "O", "O", "O", "Al", "Ga", "Ga", "Ga", "Ga", "Ga", "Ga", "Ga"], "cell": [[11.975, 0.0, 0.0], [0.0, 2.958, 0.0], [-1.400623, 0.0, 5.685177]], "positions": [[1.821807, 0.0, 0.625369], [7.809307, 1.479, 0.625369], [5.57964, 0.0, 1.46109], [11.56714, 1.479, 1.46109], [9.291253, 0.0, 2.484422], [3.303753, 1.479, 2.484422], [1.283124, 0.0, 3.200755], [7.270624, 1.479, 3.200755], [4.994737, 0.0, 4.224086], [-0.992763, 1.479, 4.224086], [8.752571, 0.0, 5.059808], [2.765071, 1.479, 5.059808], [7.463705, 0.0, 1.785146], [1.476205, 1.479, 1.785146], [3.110673, 0.0, 3.900031], [9.098173, 1.479, 3.900031], [10.610122, 0.0, 1.165461], [4.622622, 1.479, 1.165461], [-0.035745, 0.0, 4.519716], [5.951755, 1.479, 4.519716]]}, "structure_after_relaxing_A": {"symbols": ["O", "O", "O", "O", "O", "O", "O", "O", "O", "O", "O", "O", "Al", "Ga", "Ga", "Ga", "Ga", "Ga", "Ga", "Ga"], "cell": [[11.975, 0.0, 0.0], [0.0, 2.958, 0.0], [-1.386827, 0.0, 5.689284]], "positions": [[1.863444, 0.0, 0.629635], [7.820184, 1.479, 0.693454], [5.641169, 0.0, 1.44975], [11.549859, 1.479, 1.423872], [9.25295, 0.0, 2.465221], [3.340559, 1.479, 2.50026], [1.286133, 0.0, 3.191131], [7.251416, 1.479, 3.143126], [5.039368, 0.0, 4.272608], [-0.998859, 1.479, 4.242609], [8.669981, 0.0, 5.03631], [2.748751, 1.479, 5.071397], [7.442525, 0.0, 1.812293], [1.460413, 1.479, 1.801434], [3.16997, 0.0, 3.897756], [9.108569, 1.479, 3.858769], [10.5314, 0.0, 1.117574], [4.62007, 1.479, 1.150041], [0.024389, 0.0, 4.549857], [6.059441, 1.479, 4.585747]]}}], "superlattice": {"thicknesses_A": {"β-Al₀.₂₅Ga₁.₇₅O₃": 14.2, "β-Al₁.₅Ga₀.₅O₃": 13.7}, "atoms_held": [1, 4, 7, 10, 13, 16, 19, 21, 23, 25, 26, 28, 31, 34, 37, 39, 41, 44, 46, 48, 51, 53, 54, 56, 58, 60, 63, 66, 69, 72, 75, 78, 80, 82, 85, 88, 91, 93, 95, 98], "structure_before_relaxing_A": {"symbols": ["O", "O", "O", "O", "O", "O", "O", "O", "O", "O", "O", "O", "O", "O", "O", "O", "O", "O", "O", "O", "O", "O", "O", "O", "O", "O", "O", "O", "O", "O", "Al", "Al", "Al", "Ga", "Ga", "Ga", "Ga", "Ga", "Ga", "Ga", "Ga", "Ga", "Ga", "Ga", "Ga", "Ga", "Ga", "Ga", "Ga", "Ga", "O", "O", "O", "O", "O", "O", "O", "O", "O", "O", "O", "O", "O", "O", "O", "O", "O", "O", "O", "O", "O", "O", "O", "O", "O", "O", "O", "O", "O", "O", "Al", "Al", "Al", "Al", "Al", "Al", "Al", "Al", "Al", "Al", "Al", "Al", "Ga", "Ga", "Al", "Al", "Al", "Ga", "Ga", "Ga"], "cell": [[11.975, 0.0, 0.0], [0.0, 2.958, 0.0], [5.030332, 0.0, 27.91829]], "positions": [[1.863444, 0.0, 0.629635], [12.451617, 0.0, 6.318919], [11.06479, 0.0, 12.008203], [7.820184, 1.479, 0.693454], [6.433357, 1.479, 6.382738], [5.04653, 1.479, 12.072022], [5.641169, 0.0, 1.44975], [4.254342, 0.0, 7.139034], [2.867515, 0.0, 12.828318], [11.549859, 1.479, 1.423872], [10.163032, 1.479, 7.113156], [8.776205, 1.479, 12.80244], [9.25295, 0.0, 2.465221], [7.866123, 0.0, 8.154505], [6.479296, 0.0, 13.843789], [3.340559, 1.479, 2.50026], [1.953732, 1.479, 8.189544], [12.541905, 1.479, 13.878828], [1.286133, 0.0, 3.191131], [11.874306, 0.0, 8.880415], [7.251416, 1.479, 3.143126], [5.864589, 1.479, 8.83241], [5.039368, 0.0, 4.272608], [3.652541, 0.0, 9.961892], [10.976141, 1.479, 4.242609], [9.589314, 1.479, 9.931893], [8.669981, 0.0, 5.03631], [7.283154, 0.0, 10.725594], [2.748751, 1.479, 5.071397], [13.336924, 1.479, 10.760681], [7.442525, 0.0, 1.812293], [6.055698, 0.0, 7.501577], [4.668871, 0.0, 13.190861], [1.460413, 1.479, 1.801434], [12.048586, 1.479, 7.490718], [10.661759, 1.479, 13.180002], [3.16997, 0.0, 3.897756], [1.783143, 0.0, 9.58704], [9.108569, 1.479, 3.858769], [7.721742, 1.479, 9.548053], [10.5314, 0.0, 1.117574], [9.144573, 0.0, 6.806858], [7.757746, 0.0, 12.496142], [4.62007, 1.479, 1.150041], [3.233243, 1.479, 6.839325], [13.821416, 1.479, 12.528609], [11.999389, 0.0, 4.549857], [10.612562, 0.0, 10.239141], [6.059441, 1.479, 4.585747], [4.672614, 1.479, 10.275031], [9.537384, 0.0, 17.559462], [8.146344, 0.0, 23.037494], [3.654448, 1.479, 17.59658], [14.238408, 1.479, 23.074612], [13.475215, 0.0, 18.39598], [12.084175, 0.0, 23.874012], [7.383046, 1.479, 18.369425], [5.992006, 1.479, 23.847457], [5.167185, 0.0, 19.340807], [15.751145, 0.0, 24.818839], [11.050204, 1.479, 19.34593], [9.659164, 1.479, 24.823962], [10.45764, 0.0, 14.583645], [9.066599, 0.0, 20.061677], [7.67556, 0.0, 25.539709], [4.57462, 1.479, 14.578522], [15.158581, 1.479, 20.056554], [13.76754, 1.479, 25.534586], [14.12461, 0.0, 15.528472], [12.73357, 0.0, 21.006504], [11.34253, 0.0, 26.484536], [8.241778, 1.479, 15.555027], [6.850739, 1.479, 21.033059], [5.459698, 1.479, 26.511091], [6.08744, 0.0, 16.36499], [4.6964, 0.0, 21.843022], [15.28036, 0.0, 27.321054], [11.970378, 1.479, 16.327872], [10.579338, 1.479, 21.805904], [9.188298, 1.479, 27.283936], [15.315204, 0.0, 18.713374], [13.924164, 0.0, 24.191406], [9.228064, 1.479, 18.683563], [7.837024, 1.479, 24.161595], [12.28462, 0.0, 15.211078], [10.89358, 0.0, 20.68911], [9.50254, 0.0, 26.167142], [6.39676, 1.479, 15.240889], [5.00572, 1.479, 20.718921], [15.58968, 1.479, 26.196953], [6.46192, 0.0, 18.085069], [5.07088, 0.0, 23.563101], [12.436044, 1.479, 18.091707], [11.045004, 1.479, 23.569739], [9.162904, 0.0, 15.839383], [7.771864, 0.0, 21.317415], [6.380824, 0.0, 26.795447], [3.18878, 1.479, 15.832745], [13.77274, 1.479, 21.310777], [12.3817, 1.479, 26.788809]]}, "structure_after_relaxing_A": {"symbols": ["O", "O", "O", "O", "O", "O", "O", "O", "O", "O", "O", "O", "O", "O", "O", "O", "O", "O", "O", "O", "O", "O", "O", "O", "O", "O", "O", "O", "O", "O", "Al", "Al", "Al", "Ga", "Ga", "Ga", "Ga", "Ga", "Ga", "Ga", "Ga", "Ga", "Ga", "Ga", "Ga", "Ga", "Ga", "Ga", "Ga", "Ga", "O", "O", "O", "O", "O", "O", "O", "O", "O", "O", "O", "O", "O", "O", "O", "O", "O", "O", "O", "O", "O", "O", "O", "O", "O", "O", "O", "O", "O", "O", "Al", "Al", "Al", "Al", "Al", "Al", "Al", "Al", "Al", "Al", "Al", "Al", "Ga", "Ga", "Al", "Al", "Al", "Ga", "Ga", "Ga"], "cell": [[11.975, 0.0, 0.0], [0.0, 2.958, 0.0], [5.030332, 0.0, 27.91829]], "positions": [[1.810175, -0.0, 0.583163], [12.451617, 0.0, 6.318919], [11.057155, -0.0, 12.012442], [7.808711, 1.479, 0.688294], [6.433357, 1.479, 6.382738], [5.066312, 1.479, 12.076564], [5.644162, -0.0, 1.461174], [4.254342, 0.0, 7.139034], [2.8859, 0.0, 12.841177], [11.548984, 1.479, 1.491077], [10.163032, 1.479, 7.113156], [8.77483, 1.479, 12.773448], [9.24734, -0.0, 2.464211], [7.866123, 0.0, 8.154505], [6.501783, -0.0, 13.877948], [3.333126, 1.479, 2.4834], [1.953732, 1.479, 8.189544], [12.518365, 1.479, 13.883473], [1.292275, 0.0, 3.192798], [11.874306, 0.0, 8.880415], [7.252749, 1.479, 3.145644], [5.864589, 1.479, 8.83241], [5.035852, -0.0, 4.269651], [3.652541, 0.0, 9.961892], [10.97117, 1.479, 4.259524], [9.589314, 1.479, 9.931893], [8.669981, 0.0, 5.03631], [7.274779, -0.0, 10.723588], [2.748751, 1.479, 5.071397], [13.343887, 1.479, 10.769962], [7.443023, -0.0, 1.819741], [6.055698, 0.0, 7.501577], [4.703381, 0.0, 13.199011], [1.464329, 1.479, 1.782335], [12.048586, 1.479, 7.490718], [10.646979, 1.479, 13.17948], [3.161846, -0.0, 3.89515], [1.783143, 0.0, 9.58704], [9.109967, 1.479, 3.861823], [7.721742, 1.479, 9.548053], [10.552221, -0.0, 1.142551], [9.144573, 0.0, 6.806858], [7.746005, -0.0, 12.494326], [4.626458, 1.479, 1.151435], [3.233243, 1.479, 6.839325], [13.821003, 1.479, 12.540813], [11.999389, 0.0, 4.549857], [10.611123, -0.0, 10.239992], [6.059441, 1.479, 4.585747], [4.675017, 1.479, 10.27636], [9.524319, -0.0, 17.549178], [8.146344, 0.0, 23.037494], [3.660275, 1.479, 17.599066], [14.238408, 1.479, 23.074612], [13.475215, 0.0, 18.39598], [12.079708, 0.0, 23.868692], [7.383046, 1.479, 18.369425], [5.990589, 1.479, 23.857346], [5.167185, 0.0, 19.340807], [15.75057, 0.0, 24.813561], [11.050204, 1.479, 19.34593], [9.664908, 1.479, 24.832444], [10.477773, 0.0, 14.60652], [9.066599, 0.0, 20.061677], [7.677805, -0.0, 25.544343], [4.548808, 1.479, 14.54797], [15.158581, 1.479, 20.056554], [13.756253, 1.479, 25.52645], [14.147683, 0.0, 15.530568], [12.73357, 0.0, 21.006504], [11.362025, 0.0, 26.503996], [8.231798, 1.479, 15.513632], [6.850739, 1.479, 21.033059], [5.449562, 1.479, 26.539891], [6.075862, -0.0, 16.361447], [4.6964, 0.0, 21.843022], [15.230406, -0.0, 27.271066], [11.991484, 1.479, 16.326964], [10.579338, 1.479, 21.805904], [9.206205, 1.479, 27.296917], [15.315204, 0.0, 18.713374], [13.910759, -0.0, 24.191794], [9.228064, 1.479, 18.683563], [7.842729, 1.479, 24.168584], [12.319714, 0.0, 15.214424], [10.89358, 0.0, 20.68911], [9.517156, -0.0, 26.184476], [6.374458, 1.479, 15.227894], [5.00572, 1.479, 20.718921], [15.583013, 1.479, 26.171405], [6.459312, -0.0, 18.08295], [5.07088, 0.0, 23.563101], [12.438389, 1.479, 18.092014], [11.045004, 1.479, 23.569739], [9.148925, -0.0, 15.825211], [7.771864, 0.0, 21.317415], [6.386047, -0.0, 26.801566], [3.198965, 1.479, 15.833235], [13.77274, 1.479, 21.310777], [12.40014, 1.479, 26.828495]]}}, "run_times": ["r²SCAN relaxation of a strained layer in the DFT code, 2 runs (20 atoms): 34 to 52 s each on 16 vCPUs (AMD EPYC, Intel Xeon).", "r²SCAN bands and permittivity of a strained layer in the DFT code, 2 runs (20 atoms): 157 to 208 s each on 16 vCPUs (AMD EPYC, Intel Xeon).", "r²SCAN, HSE06, dielectric-dependent hybrid and spin–orbit levels of a strained layer in the DFT code, 2 runs (20 atoms): 59 to 85 s each on 16 vCPUs (AMD EPYC).", "r²SCAN relaxation of the superlattice (100 atoms): 110 s on 16 vCPUs (Intel Xeon)."]}